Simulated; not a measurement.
{"formula": "EuGa", "space_group": "C2/m", "property": "relaxed structure and formation energy", "method": {"name": "r²SCAN", "program": "dft", "known_error": "On alloys and other crystals with few anions or none in our tests, it missed measured formation enthalpies by 0.05 eV per atom and volumes by 1.5% on average. Its competing phases and elements may have used one too. Put on one zero, their energies agreed within 0.13 meV per atom in nine of ten, but about one magnetic run in fifty ended in another state."}, "notes": ["A learned potential took the relaxation's first steps, and DFT finished it. No distortion of lower symmetry was looked for, except any that an order of spins or orbitals brings, so the crystal may be unstable against one.", "The hull is built from a list of measured and predicted phases of these elements, in the same method. Most of those were relaxed by a learned potential and then loosely by DFT, which in a few left the potential's cell as it was.", "The states at the Fermi level are averaged over about 0.1 eV.", "A label such as Eu1 counts that element's sites, in the structure's order.", "r²SCAN puts Eu's filled 4f levels too high, which narrows the gap of a compound of divalent Eu or closes it, and its volume can be 5% too small.", "r²SCAN can choose the wrong magnetic order in a metal."], "caution": "Some of these results are doubtful; see the notes after them.", "structure": {"cell": {"a": 10.698, "b": 6.975, "c": 5.624, "beta": 100.01}, "sites": [["Eu", "4i", 0.1192, 0, 0.2505], ["Eu", "4i", 0.3303, 0, 0.8107], ["Ga", "8j", 0.0946, 0.3078, 0.6818]], "relaxed_in": "r²SCAN", "before_relaxation": {"source": "a measured one from the Crystallography Open Database", "space_group": "P-1", "cell": {"a": 5.878, "b": 6.293, "c": 6.546, "alpha": 68, "beta": 78.96, "gamma": 84.51}, "sites": [["Eu", "2i", 0.1738, 0.3014, 0.3494], ["Eu", "2i", 0.264, 0.8516, 0.9228], ["Ga", "2i", 0.2902, 0.3914, 0.8049], ["Ga", "2i", 0.3646, 0.756, 0.4317]]}}, "values": {"formation_energy_eV_per_atom": -0.547, "energy_above_hull_meV_per_atom": 0, "cohesive_energy_eV_per_atom": 3.06, "band_gap_eV": 0.0, "states_at_fermi_level_per_eV_per_atom": 0.75, "unenhanced_sommerfeld_coefficient_mJ_per_K2_per_mol_of_atoms": 1.77, "density_g_per_cm3": 7.13, "volume_Å3_per_atom": 25.83, "magnetic_order": "antiferromagnetic", "net_moment_μB_per_formula_unit": 0.0, "dimensions_of_bonding": 3, "is_polar": false, "nearest_neighbours_Å": {"Ga–Ga": 2.62, "Eu–Ga": 3.13}, "neighbours": {"Eu1": "8 Ga (6 at 3.21 to 3.30 and 2 at 3.82 Å) and 5 Eu at 3.46 to 3.63 Å", "Eu2": "8 Ga (2 at 3.13, 4 at 3.30 and 2 at 3.32 Å) and 4 Eu (1 at 3.54, 2 at 3.56 and 1 at 3.63 Å)", "Ga": "2 Ga at 2.62 and 2.68 Å (90° apart) and 8 Eu (7 at 3.13 to 3.32 and 1 at 3.82 Å) [1 more Ga at 3.75 Å]"}, "lowest_mixture_of_other_formulas": [{"formula": "Eu3Ga2", "space_group": "C2/c", "share_of_atoms": 0.556, "formation_energy_eV_per_atom": -0.469, "structure_is_from": "the Materials Project"}, {"formula": "Eu3Ga5", "space_group": "Cmcm", "share_of_atoms": 0.444, "formation_energy_eV_per_atom": -0.619, "structure_is_from": "the Materials Project"}]}, "measured": ["The calculation began from the structure of COD 8103654 (Zeitschrift für Kristallographie 190, 295, 1990).", "Measured on EuGa (P-1): volume 27.53 Å³/atom (diffraction)."], "notes_on_the_results": {"notes": ["Its volume ends 6% smaller than in the measured structure from which it began, which is beyond the usual error.", "The crystal's relaxation began in space group P-1 with 8 atoms in the primitive cell, and ended within 0.03 Å of the higher symmetry of space group C2/m.", "The formation energy is relative to distorted bcc Eu (antiferromagnetic in r²SCAN) and α-Ga.", "Another structure of this formula, one built by analogy with a form of CaIn, in space group I4/mmm, lies 3 meV per atom below the crystal, which counts as a tie, and its volume is about 2% smaller.", "Another structure of this formula, a measured one (COD 8103654) in space group P-1, lies 3 meV per atom above the crystal, which counts as a tie, and has nearly the same volume."]}, "run_times": {"relaxation_and_ground_state": ["r²SCAN single point (8 atoms, 48 k-points, spin-polarised): 24 s on 4 vCPUs (AMD EPYC).", "r²SCAN single point, 56 runs (spin-polarised): from 12 s (8 atoms, 216 k-points, light settings) to 2.9 min (16 atoms, 240 k-points) on 16 vCPUs (AMD EPYC), summing to 23 min.", "r²SCAN relaxation, 6 runs (spin-polarised): from 42 s (8 atoms, 210 k-points, 5 steps) to 91 s (16 atoms, 108 k-points, 9 steps) on 16 vCPUs (AMD EPYC), summing to 6.1 min.", "r²SCAN single point with band energies (16 atoms, 224 k-points, bands at 299 k-points, spin-polarised): 94 s on 16 vCPUs (AMD EPYC).", "Together these used 8.2 vCPU-hours."]}}